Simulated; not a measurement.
{"formula": "Y2CuScTe5", "space_group": "Cmc2_1", "property": "band gap", "method": {"name": "HSE06, without phonons or spin–orbit coupling, but for the values that name the coupling", "program": "dft", "known_error": "In our tests on 80 compounds of Cu or Ag, HSE06 missed the measured gap by 0.35 eV on average, and was usually too narrow."}, "notes": ["The change that spin–orbit coupling makes to the gap is from HSE06 made self-consistent with it."], "caution": "The crystal's structure or ground state is in some doubt; see the notes after the results.", "structure": {"cell": {"a": 4.165, "b": 18.378, "c": 12.677}, "sites": [["Y", "4a", 0, 0.1104, 0], ["Y", "4a", 0, 0.1263, 0.3814], ["Cu", "4a", 0, 0.4269, 0.2269], ["Sc", "4a", 0, 0.1877, 0.6749], ["Te", "4a", 0, 0.0418, 0.6212], ["Te", "4a", 0, 0.2858, 0.0187], ["Te", "4a", 0, 0.3087, 0.3394], ["Te", "4a", 0, 0.3508, 0.6862], ["Te", "4a", 0, 0.4994, 0.8984]], "relaxed_in": "r²SCAN+rVV10", "starting_structure": "a calculated one from the Alexandria database"}, "values": {"band_gap_eV": 0.53, "gap_type": "direct", "valence_top_at": "Γ", "conduction_bottom_at": "Γ", "least_direct_gap_eV": 0.53, "band_gap_with_spin_orbit_eV": 0.43, "least_direct_gap_with_spin_orbit_eV": 0.43}, "ground_state": {"method": "r²SCAN+rVV10", "program": "dft", "energy_above_hull_meV_per_atom": 45, "band_gap_eV": 0.2, "band_gap_with_spin_orbit_eV": 0.15, "magnetic_order": "none"}, "notes_on_the_results": {"notes": ["The coupling changes the ground state's gap by at most a third, and on average narrows its direct gaps by under a third of the least one, so the bands are taken not to be inverted by it.", "The remaining notes are on the crystal's structure and ground state.", "The ground state's band edges weren't searched for again with spin–orbit coupling, so its gap with that may be too wide."]}, "run_times": {"this_property": ["HSE06 single point with band energies, 2 runs (18 atoms, 60 k-points): 78 s (bands at 2 k-points) and 99 s (bands at 5 k-points) on 32 vCPUs (Intel Xeon).", "HSE06 single point with band energies, 4 runs (18 atoms): from 29 s (10 k-points, bands at 2 k-points) to 63 s (20 k-points, bands at 5 k-points) on 16 vCPUs (AMD EPYC), summing to 3.0 min.", "HSE06 single point (18 atoms, 60 k-points): 67 s on 32 vCPUs (Intel Xeon).", "HSE06 single point, 2 runs (18 atoms): 23 s (10 k-points) and 32 s (20 k-points) on 16 vCPUs (AMD EPYC).", "HSE06+SOC single point (18 atoms, 20 k-points): 3.8 min on 32 vCPUs (Intel Xeon).", "HSE06+SOC single point with band energies (18 atoms, 20 k-points, bands at 5 k-points): 7.4 min on 32 vCPUs (Intel Xeon).", "Together these used 9.2 vCPU-hours."]}}